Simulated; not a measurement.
{"material": "amorphous Al₄₃Si₃₈Zr₁₀B₉ oxynitride with 16% N", "nominal_atomic_percent": {"Al": 16.47, "B": 3.45, "N": 9.87, "O": 51.83, "Si": 14.55, "Zr": 3.83}, "how_its_cells_were_made": "The learned potential PET-MAD-S 1.6 cooled 6 melts of about 100 atoms (starting temperature 4000 to 4500 K) at 110 to 120 K/ps, with its pressure corrected to DFT's, to 45% of their starting temperature, and then to 300 K in a few ps. VASP, in r²SCAN+rVV10 without spin, then relaxed each glass's atoms and volume at 0 K. Springs kept the hot anions from pairing. So fast a quench leaves more disorder than a real glass has, and the composition may really crystallise or unmix.", "cell": "Number 1 of 6. One cell's values scatter about the glass's.", "atoms_in_the_cell": {"Al": 17, "B": 3, "N": 10, "O": 53, "Si": 15, "Zr": 4}, "structure": {"method": "A learned potential's quench, last relaxed in r²SCAN+rVV10 by our DFT code.", "cubic_cell_side_angstrom": 10.734, "positions_angstrom": {"Al": [[4.02, 6.55, 9.32], [4.96, 8.39, 6.57], [2.08, 1.12, 4.36], [3.82, 4.0, 3.31], [9.36, 1.06, 4.99], [8.56, 6.69, 0.31], [3.38, 6.33, 6.7], [3.72, 0.66, 7.26], [7.56, 6.98, 2.74], [10.66, 9.14, 6.81], [0.13, 8.55, 1.36], [8.96, 4.41, 5.57], [3.07, 6.47, 4.11], [5.47, 2.76, 0.96], [9.07, 6.03, 8.0], [0.4, 5.39, 0.09], [2.97, 3.21, 5.77]], "B": [[1.39, 9.41, 3.05], [0.3, 1.82, 2.81], [9.99, 2.93, 10.72]], "N": [[7.6, 7.94, 1.2], [4.47, 1.2, 0.49], [10.7, 9.12, 3.11], [3.92, 3.69, 1.34], [9.6, 10.11, 5.62], [3.73, 7.71, 5.28], [2.46, 10.06, 3.89], [10.43, 7.11, 0.2], [6.61, 6.26, 4.17], [8.1, 5.83, 9.5]], "O": [[9.94, 2.47, 2.39], [1.89, 9.08, 1.78], [10.45, 9.8, 8.46], [5.21, 8.98, 1.8], [6.63, 8.28, 6.24], [1.64, 0.29, 10.55], [5.49, 3.77, 3.65], [4.09, 7.68, 7.95], [7.77, 1.17, 4.25], [2.49, 10.7, 8.25], [10.13, 9.53, 0.04], [3.63, 5.78, 2.62], [6.73, 3.88, 0.28], [2.87, 2.68, 4.02], [5.04, 0.61, 8.47], [9.67, 2.65, 5.79], [6.89, 4.0, 5.92], [10.4, 5.16, 4.91], [0.75, 4.95, 9.19], [6.32, 3.94, 8.44], [4.16, 9.99, 6.19], [5.47, 5.93, 9.95], [10.45, 1.79, 8.09], [1.6, 4.61, 1.13], [7.39, 10.39, 2.18], [8.3, 6.2, 6.32], [1.57, 8.5, 9.58], [4.45, 3.07, 6.74], [8.13, 4.07, 3.9], [9.59, 4.4, 7.39], [3.85, 9.64, 10.3], [1.59, 9.23, 6.3], [1.49, 1.58, 2.17], [1.41, 6.81, 3.84], [1.6, 6.32, 6.44], [3.24, 4.88, 4.97], [10.38, 7.75, 5.52], [3.16, 5.34, 8.23], [8.32, 8.01, 4.14], [1.42, 3.58, 7.04], [6.42, 10.09, 10.45], [9.76, 4.22, 0.37], [0.5, 2.48, 10.5], [5.15, 0.55, 3.25], [2.62, 1.42, 6.04], [5.11, 5.66, 6.67], [8.99, 2.0, 10.61], [6.79, 2.18, 2.04], [10.09, 7.49, 8.22], [2.73, 3.08, 9.33], [3.07, 6.38, 0.05], [8.35, 5.65, 1.85], [0.29, 1.29, 4.11]], "Si": [[5.62, 4.18, 7.01], [9.72, 8.9, 4.48], [2.0, 4.26, 8.51], [6.75, 0.86, 3.06], [7.38, 7.18, 5.38], [10.51, 3.06, 7.16], [5.03, 0.1, 9.99], [6.69, 4.94, 9.69], [2.87, 9.21, 5.39], [6.71, 9.32, 1.15], [10.64, 8.37, 9.52], [6.62, 4.57, 4.38], [3.13, 5.23, 1.15], [2.38, 9.9, 9.59], [0.6, 6.42, 5.2]], "Zr": [[3.86, 10.29, 2.0], [2.47, 2.35, 0.43], [10.42, 0.67, 9.78], [8.36, 3.6, 1.86]]}}, "density": {"method": "The volume that VASP's r²SCAN+rVV10 gave after the learned potential's quench.", "known_error": "It was 4% from the measured density (root mean square) in 45 oxide glasses and dense films.", "g_per_cm3": 3.04}, "thermal_conductivity": {"method": "Calculated by the harmonic theory of Allen and Feldman, in r²SCAN+rVV10 without spin, by our plane-wave PAW DFT code. That relaxed the cell's atoms again at its volume, to 0.003 eV/Å, and found its force constants by perturbation theory, at 500 eV and Γ. They were interpolated to 4×4×4 wavevectors, with the long-ranged forces of the Born charges. A mode's diffusivity sums its couplings to the others by the heat flux, and we gave that sum's delta function a Gaussian's standard deviation of 1.5 meV, which is four spacings of the lower half of the modes. The modes have Bose–Einstein statistics, and the structure is frozen at every temperature. Anharmonicity, the long free paths of sound waves, any electrons' heat and a film's interfaces are left out.", "known_error": "It usually reads low, and it failed its check on films. For about 55 bulk oxide glasses at room temperature, it gave a median 0.8 of the measured value, and 0.65 to 1.1 for eight in ten. About a quarter of those were measured as diffusivities, which we multiplied by our own heat capacities. For 19 oxide and nitride films the median was 0.8 too, but that range was 0.5 to 1.6, and it predicted the changes between one laboratory's films no better than assuming none. In–Zn and In–Ga–Zn oxides read 0.45 to 0.75, and no oxide of Hf or Zr could be checked. Other temperatures are nearly unchecked, and the cold values can be much lower still, as Si₃N₄'s was at 100 K.", "at_300_k_w_per_m_k": 0.968, "along_x_y_and_z_at_300_k_w_per_m_k": [0.915, 0.949, 1.04], "by_temperature_w_per_m_k": {"100 K": 0.407, "150 K": 0.613, "200 K": 0.769, "250 K": 0.883, "300 K": 0.968, "400 K": 1.08, "500 K": 1.15, "600 K": 1.19}}, "dielectric_response": {"method": "Perturbation theory in r²SCAN+rVV10 by our DFT code, on a shifted 2×2×2 mesh, with the ions' part from the harmonic modes at Γ. One soft mode can dominate that part in a cell.", "known_error": "These weren't themselves checked against measurements. In 356 oxide cells both constants were a median 2% above those of a method in VASP, whose static constant erred by about 25% against measured oxides. That one was 1.6 to 1.8 times too high for five of nine films with much La or Zr, and only 0.4 to 0.6 of the four highest measured constants, those of Nb₂O₅, SrTa₂O₆, LaLuO₃ and a bismuth borate.", "electronic_dielectric_constant": 2.95, "static_dielectric_constant": 8.22, "mean_born_charges_e": {"Al": 2.8, "B": 2.05, "N": -2.13, "O": -1.84, "Si": 3.16, "Zr": 4.47}}, "run_times": ["r²SCAN+rVV10 relaxation, perturbation theory with a field and Allen–Feldman sums in our DFT code (102 atoms): 420 s on 16 vCPUs (AMD EPYC)."]}